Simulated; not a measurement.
{"formula": "La2Ni4PdGe3", "space_group": "P-4m2", "property": "electric field gradients and quadrupole couplings", "method": {"name": "r²SCAN", "program": "our DFT code", "known_error": "In our tests on 74 crystals, 83 quadrupole couplings of various elements lay typically 10% from the measured ones, and within 25% four times in five, though small ones can be far off."}, "notes": ["The gradients are for atoms at rest. Vzz is the tensor's principal value of largest size. A coupling is the size of eQVzz/h, for the isotope's tabulated quadrupole moment Q (Stone, IAEA, INDC(NDS)-0833, 2021). A site's number counts its element's sites in the structure's order.", "The gradient at Pd is what is left of large parts that cancel. In our repeats of gradients over 0.3 × 10²¹ V/m² that passed our other checks, our DFT code's and VASP's sizes differed by over a quarter at 3 of 36 sites of Pd and 12 of 55 of Pt."], "caution": "Some of these results are doubtful; see the notes after them.", "values": {"sites": {"La": {"Vzz_1e21_V_per_m2": -3.14, "asymmetry": 0.61, "Vzz_axis": "at right angles to c", "isotope": "139La", "quadrupole_coupling_size_MHz": 15.6, "highest_NQR_line_MHz": 3.22}, "Ni1": {"Vzz_1e21_V_per_m2": 0.34, "asymmetry": 0.0, "isotope": "61Ni", "quadrupole_coupling_size_MHz": 1.32, "highest_NQR_line_MHz": 0.662}, "Ni2": {"Vzz_1e21_V_per_m2": 0.96, "asymmetry": 0.0, "isotope": "61Ni", "quadrupole_coupling_size_MHz": 3.74, "highest_NQR_line_MHz": 1.87}, "Ni3": {"Vzz_1e21_V_per_m2": 0.83, "asymmetry": 0.77, "isotope": "61Ni", "quadrupole_coupling_size_MHz": 3.24, "highest_NQR_line_MHz": 1.77}, "Pd": {"Vzz_1e21_V_per_m2": 5.0, "asymmetry": 0.0, "isotope": "105Pd", "quadrupole_coupling_size_MHz": 79.9, "highest_NQR_line_MHz": 24.0}, "Ge1": {"Vzz_1e21_V_per_m2": -5.88, "asymmetry": 0.0, "isotope": "73Ge", "quadrupole_coupling_size_MHz": 27.9, "highest_NQR_line_MHz": 4.64}, "Ge2": {"Vzz_1e21_V_per_m2": 0.69, "asymmetry": 0.57, "isotope": "73Ge", "quadrupole_coupling_size_MHz": 3.29, "highest_NQR_line_MHz": 0.533}}}, "structure": {"cell": {"a": 4.178, "c": 9.821}, "sites": [["La", "2g", 0, 0.5, 0.2517], ["Ni", "1a", 0, 0, 0], ["Ni", "1b", 0.5, 0.5, 0], ["Ni", "2g", 0, 0.5, 0.6384], ["Pd", "1c", 0.5, 0.5, 0.5], ["Ge", "1d", 0, 0, 0.5], ["Ge", "2g", 0, 0.5, 0.8803]], "relaxed_in": "r²SCAN", "starting_structure": "a calculated one from the Alexandria database"}, "ground_state": {"method": "r²SCAN", "program": "our DFT code", "energy_above_hull_meV_per_atom": 38, "magnetic_order": "none"}, "notes_on_the_results": {"notes": ["The gradient at Ni1, Ni2 and Ni3 is less sure than the known error says. In our repeats of gradients over 0.3 × 10²¹ V/m² that passed our other checks, our DFT code's and VASP's sizes differed by over a quarter at 17 of 48 sites of Ni and 12 of 44 of Ir, against 4% of all others.", "At Ni1, Ni2, Ni3, Pd, Ge1 and Ge2, a coarser mesh of k-points may change the gradient by up to a quarter, or by 0.04 × 10²¹ V/m² where it is small."]}, "run_times": {"this_property": ["Our DFT code, r²SCAN single point with electric field gradients, 2 runs (10 atoms): 29 s (1,152 k-points) and 43 s (2,352 k-points) on 16 vCPUs (AMD EPYC)."]}}